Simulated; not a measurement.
{"formula": "C15H14N2OS2", "space_group": "P-1", "property": "orbital make-up of the electronic states", "method": {"name": "r²SCAN+rVV10, with Löwdin's projections of the states", "program": "our DFT code", "known_error": "In our tests on 61 crystals, our DFT code and VASP agreed within 0.05 eV on a centre and 1 point on a share nine times in ten, but another choice of orbitals often changes a share by 10 to 60% of itself, and typically moves a centre by 0.1 eV, or by 0.3 for an early metal's d and 0.7 for a metal's p."}, "notes": ["Our DFT code projects the states on free atoms' orbitals, made orthogonal by Löwdin's method, and our own script averages over energy, so counts and shares are approximate.", "A shell's centre is the mean energy of the middle 80% of its filled states, over all its element's atoms, and its marks are the means around their 10% and 90% points. Its count includes its share of the bonds, so a formally empty shell has one too.", "Energies are from the valence-band top, and states are counted down to −12 eV. A shell may have gaps between its marks, so its centre is a mean and needn't be a level. Weight in a distant band can pull a mark far out, and the centre too.", "The shares of the highest filled and the lowest empty state are means over any states that are degenerate with them. Those within 0.3 eV can differ, since a flatter band nearby can outweigh that state.", "The rest of the states lies in shells that aren't named, such as most elements' outer s, or in no orbital, as between the atoms.", "The remaining notes are on the crystal's structure and ground state.", "In a crystal of molecules, the gap in r²SCAN+rVV10 was typically 35 to 45% narrower than by G₀W₀ in our tests."], "caution": "Some of these results are doubtful; see the notes after them.", "values": {"filled_shells": {"C 2p": {"electrons_per_atom": 2.7, "centre_eV": -5.28, "lower_mark_eV": -9.7, "upper_mark_eV": -1.7}, "H 1s": {"electrons_per_atom": 0.6, "centre_eV": -6.36, "lower_mark_eV": -10.4, "upper_mark_eV": -3.6}, "O 2p": {"electrons_per_atom": 4.6, "centre_eV": -4.25, "lower_mark_eV": -7.7, "upper_mark_eV": -1.8}, "N 2p": {"electrons_per_atom": 3.4, "centre_eV": -6.48, "lower_mark_eV": -10.5, "upper_mark_eV": -1.8}, "S 3p": {"electrons_per_atom": 4.1, "centre_eV": -2.26, "lower_mark_eV": -5.9, "upper_mark_eV": -0.3}}, "shares_within_0.3_eV_of_the_valence_band_top_percent": {"S 3p": 53, "C 2p": 38, "N 2p": 3, "H 1s": 3, "O 2p": 1, "the rest": 1}, "shares_within_0.3_eV_of_the_conduction_band_bottom_percent": {"C 2p": 67, "O 2p": 13, "S 3p": 8, "N 2p": 7, "H 1s": 1, "the rest": 4}, "shares_of_the_highest_filled_state_percent": {"S 3p": 60, "C 2p": 33, "H 1s": 3, "N 2p": 3, "O 2p": 1, "the rest": 1}, "shares_of_the_lowest_empty_state_percent": {"C 2p": 67, "O 2p": 13, "S 3p": 8, "N 2p": 7, "H 1s": 1, "the rest": 5}}, "structure": {"cell": {"a": 5.794, "b": 9.259, "c": 13.062, "alpha": 95.84, "beta": 91.79, "gamma": 91.66}, "sites": [["C", "2i", 0.0115, 0.2516, 0.0981], ["C", "2i", 0.0382, 0.0864, 0.7165], ["C", "2i", 0.0689, 0.5465, 0.1648], ["C", "2i", 0.1107, 0.5338, 0.7989], ["C", "2i", 0.1029, 0.8108, 0.4684], ["C", "2i", 0.1176, 0.2267, 0.5739], ["C", "2i", 0.1407, 0.6816, 0.8323], ["C", "2i", 0.1646, 0.3845, 0.4045], ["C", "2i", 0.1862, 0.1744, 0.667], ["C", "2i", 0.1823, 0.95, 0.3259], ["C", "2i", 0.1917, 0.3326, 0.062], ["C", "2i", 0.2204, 0.4796, 0.0955], ["C", "2i", 0.2504, 0.8985, 0.418], ["C", "2i", 0.3242, 0.7638, 0.7848], ["C", "2i", 0.4145, 0.0184, 0.1833], ["H", "2i", 0.0054, 0.8638, 0.9263], ["H", "2i", 0.0073, 0.4418, 0.4235], ["H", "2i", 0.0915, 0.049, 0.7891], ["H", "2i", 0.0921, 0.6612, 0.1898], ["H", "2i", 0.1217, 0.289, 0.3507], ["H", "2i", 0.1639, 0.7711, 0.5391], ["H", "2i", 0.2279, 0.4843, 0.7435], ["H", "2i", 0.2842, 0.4554, 0.3687], ["H", "2i", 0.3087, 0.28, 0.0078], ["H", "2i", 0.356, 0.2044, 0.7015], ["H", "2i", 0.3605, 0.5436, 0.0675], ["H", "2i", 0.3842, 0.8974, 0.9213], ["H", "2i", 0.4236, 0.9237, 0.4495], ["H", "2i", 0.4208, 0.1276, 0.3231], ["O", "2i", 0.382, 0.729, 0.6961], ["N", "2i", 0.3397, 0.0413, 0.2792], ["N", "2i", 0.4229, 0.8822, 0.845], ["S", "2i", 0.3184, 0.3366, 0.5171], ["S", "2i", 0.3293, 0.8777, 0.0981]], "relaxed_in": "r²SCAN+rVV10", "starting_structure": "a measured one from the Crystallography Open Database"}, "ground_state": {"method": "r²SCAN+rVV10", "program": "our DFT code", "energy_above_hull_meV_per_atom": 176, "magnetic_order": "none"}, "notes_on_the_results": {"notes": ["What a shell has below the lowest energy that is counted, as in the 2s bands of N, O and F, is left out, so its count can be short. That limit may run through a band here, so the marks and centres of H 1s and N 2p may depend on it.", "The remaining notes are on the crystal's structure and ground state.", "Its volume ends 7% smaller than in the measured structure from which it began. The calculation leaves out thermal and zero-point expansion."]}, "run_times": {"this_property": ["Our DFT code, r²SCAN+rVV10 single point with density of states (68 atoms, 45 k-points, 300-point k-mesh for the density of states): 2.4 min on 16 vCPUs (AMD EPYC)."]}}